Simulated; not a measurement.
{"formula": "V4FeRu", "space_group": "P4/mmm", "property": "orbital make-up of the electronic states", "method": {"name": "r²SCAN, with Löwdin's projections of the states", "program": "our DFT code", "known_error": "In our tests on 61 crystals, our DFT code and VASP agreed within 0.05 eV on a centre and 1 point on a share nine times in ten, but another choice of orbitals often changes a share by 10 to 60% of itself, and typically moves a centre by 0.1 eV, or by 0.3 for an early metal's d and 0.7 for a metal's p."}, "notes": ["Our DFT code projects the states on free atoms' orbitals, made orthogonal by Löwdin's method, and our own script averages over energy, so counts and shares are approximate.", "A shell's centre is the mean energy of the middle 80% of its filled states, over all its element's atoms, and its marks are the means around their 10% and 90% points. Its count includes its share of the bonds, so a formally empty shell has one too.", "Energies are from the Fermi level, and states are counted down to −12 eV, or −17 for V 3d. A shell may have gaps between its marks, so its centre is a mean and needn't be a level. Weight in a distant band can pull a mark far out, and the centre too.", "Densities of states are of both spins, and are converged to about 5%, except beside narrow peaks and in dips. Those at the Fermi level are averaged over about 0.1 eV, so beside a steep edge they take in its tail.", "The rest of the states lies in shells that aren't named, such as most elements' outer s, or in no orbital, as between the atoms. Most metals' empty p shells aren't projected on, so their neighbours' counts and shares take in part of that weight.", "The remaining notes are on the crystal's structure and ground state.", "r²SCAN puts the magnetic metals Cr, Fe and Co too low in energy beside many of their compounds, so one that has been made can seem unstable, most of all where that element is among its competing phases.", "r²SCAN can give a metal moments that are too large, or that the real one lacks, and can choose the wrong order."], "caution": "The crystal's structure or ground state is in some doubt; see the notes after the results.", "values": {"filled_shells": {"V 3d": {"electrons_per_atom": 3.9, "centre_eV": -2.04, "lower_mark_eV": -4.1, "upper_mark_eV": -0.6}, "Fe 3d": {"electrons_per_atom": 6.7, "centre_eV": -2.87, "lower_mark_eV": -4.2, "upper_mark_eV": -1.2}, "Ru 4d": {"electrons_per_atom": 7.3, "centre_eV": -3.42, "lower_mark_eV": -4.9, "upper_mark_eV": -1.6}}, "states_at_the_fermi_level_per_eV_per_atom": 0.72, "mean_states_per_eV_per_atom_in_ranges_from_the_fermi_level": {"−1.5 to 0 eV": 0.98, "−0.3 to 0 eV": 0.62, "0 to 0.3 eV": 0.62, "0 to 1.5 eV": 1.28}, "shares_at_the_fermi_level_percent": {"V 3d": 76, "Ru 4d": 7, "Fe 3d": 6, "the rest": 11}, "states_at_the_fermi_level_per_eV_per_atom_of_its_element": {"V 3d": 0.82, "Fe 3d": 0.27, "Ru 4d": 0.3}}, "structure": {"cell": {"a": 2.96, "c": 8.917}, "sites": [["V", "2g", 0, 0, 0.3292], ["V", "2h", 0.5, 0.5, 0.162], ["Fe", "1a", 0, 0, 0], ["Ru", "1d", 0.5, 0.5, 0.5]], "relaxed_in": "r²SCAN", "starting_structure": "a calculated one from the Alexandria database"}, "ground_state": {"method": "r²SCAN", "program": "our DFT code", "energy_above_hull_meV_per_atom": 36, "magnetic_order": "ferrimagnetic", "kind_of_order_is_decided_in_this_method": false}, "notes_on_the_results": {"notes": ["Within 1.5 eV of the Fermi level the density of states, per eV and atom and averaged over about 0.1 eV, is highest (1.93) at +1.45 eV. Within 1.5 eV of the Fermi level it is lowest (0.54) at −0.50 eV.", "The remaining notes are on the crystal's structure and ground state.", "The magnetic order is undecided, since the lowest states are too close to rank with confidence."]}, "run_times": {"this_property": ["Our DFT code, r²SCAN single point with density of states (6 atoms, 576 k-points, 3,872-point k-mesh for the density of states, spin-polarised): 29 s on 16 vCPUs (AMD EPYC)."]}}